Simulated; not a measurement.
{"formula": "ScVO4", "space_group": "I4_1/a", "property": "orbital make-up of the electronic states", "method": {"name": "r²SCAN, with Löwdin's projections of the states", "program": "our DFT code", "known_error": "In our tests on 61 crystals, our DFT code and VASP agreed within 0.05 eV on a centre and 1 point on a share nine times in ten, but another choice of orbitals often changes a share by 10 to 60% of itself, and typically moves a centre by 0.1 eV, or by 0.3 for an early metal's d and 0.7 for a metal's p."}, "notes": ["Our DFT code projects the states on free atoms' orbitals, made orthogonal by Löwdin's method, and our own script averages over energy, so counts and shares are approximate.", "A shell's centre is the mean energy of the middle 80% of its filled states, over all its element's atoms, and its marks are the means around their 10% and 90% points. Its count includes its share of the bonds, so a formally empty shell has one too.", "What a shell has below the lowest energy that is counted, as in the 2s bands of N, O and F, is left out, so its count can be short.", "Energies are from the valence-band top, and states are counted down to −12 eV. A shell may have gaps between its marks, so its centre is a mean and needn't be a level. Weight in a distant band can pull a mark far out, and the centre too.", "The shares of the highest filled and the lowest empty state are means over any states that are degenerate with them. Those within 0.3 eV can differ, since a flatter band nearby can outweigh that state.", "The rest of the states lies in shells that aren't named, such as most elements' outer s, or in no orbital, as between the atoms. Most metals' empty p shells aren't projected on, so their neighbours' counts and shares take in part of that weight.", "The d shell of Sc is wide enough to take in part of the neighbours' states, so its weight in the filled states can be too high.", "The remaining notes are on the crystal's structure and ground state.", "In our tests on thirteen oxides of pentavalent V, the gap in r²SCAN was from 13% narrower than the measured one to 30% wider, and more often wider."], "structure": {"origin_choice": 2, "cell": {"a": 4.851, "c": 10.622}, "sites": [["Sc", "4a", 0, 0.25, 0.125], ["V", "4b", 0, 0.25, 0.625], ["O", "16f", 0.1618, 0.0111, 0.2929]], "relaxed_in": "r²SCAN", "starting_structure": "a calculated one from the Open Quantum Materials Database"}, "values": {"filled_shells": {"Sc 3d": {"electrons_per_atom": 1.1, "centre_eV": -3.02, "lower_mark_eV": -4.6, "upper_mark_eV": -0.9}, "V 3d": {"electrons_per_atom": 2.9, "centre_eV": -3.52, "lower_mark_eV": -4.7, "upper_mark_eV": -1.8}, "O 2p": {"electrons_per_atom": 4.8, "centre_eV": -2.5, "lower_mark_eV": -4.5, "upper_mark_eV": -0.5}}, "shares_within_0.3_eV_of_the_valence_band_top_percent": {"O 2p": 95, "Sc 3d": 2, "V 3d": 2, "the rest": 1}, "shares_within_0.3_eV_of_the_conduction_band_bottom_percent": {"V 3d": 70, "O 2p": 16, "Sc 3d": 10, "the rest": 3}, "shares_of_the_highest_filled_state_percent": {"O 2p": 98, "Sc 3d": 1, "the rest": 1}, "shares_of_the_lowest_empty_state_percent": {"V 3d": 78, "O 2p": 12, "Sc 3d": 4, "the rest": 6}}, "ground_state": {"method": "r²SCAN", "program": "our DFT code", "energy_above_hull_meV_per_atom": 24, "magnetic_order": "none"}, "notes_on_the_results": {"notes": ["The remaining notes are on the crystal's structure and ground state.", "The crystal lies 24 meV per atom above another structure of this formula, a measured one (COD 4501809) in space group I4_1/amd."]}, "run_times": {"this_property": ["Our DFT code, r²SCAN single point with density of states (12 atoms, 6×6×6 k-mesh, 13×13×13 k-mesh for the density of states): 15 s on 16 vCPUs (AMD EPYC)."]}}